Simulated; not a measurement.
{"formula": "La6Zn2Ga", "space_group": "Fmmm", "property": "relaxed structure and formation energy", "method": {"name": "r²SCAN", "program": "dft", "known_error": "On alloys and other crystals with few anions or none in our tests, it missed measured formation enthalpies by 0.05 eV per atom and volumes by 1.5% on average. Its competing phases and elements may have used any of our builds. Put on one zero, their energies agreed within 0.13 meV per atom in nine of ten, but about one magnetic run in fifty ended in another state."}, "notes": ["A learned potential took the relaxation's first steps, and DFT finished it. No distortion of lower symmetry was looked for, except any that an order of spins or orbitals brings, so the crystal may be unstable against one.", "The hull is built from a list of measured and predicted phases of these elements, in the same method. Most of those were relaxed by a learned potential and then loosely by DFT, which in a few left the potential's cell as it was.", "The states at the Fermi level are averaged over about 0.1 eV.", "A label such as La1 counts that element's sites, in the structure's order.", "The formation energy is relative to double hcp La, hcp Zn and α-Ga.", "Our list of phases has no other structure of this formula, so none was compared.", "r²SCAN can give a metal moments that are too large, or that the real one lacks, and can choose the wrong order."], "values": {"formation_energy_eV_per_atom": -0.308, "energy_above_hull_meV_per_atom": 20, "cohesive_energy_eV_per_atom": 3.57, "band_gap_eV": 0.0, "states_at_fermi_level_per_eV_per_atom": 0.71, "unenhanced_sommerfeld_coefficient_mJ_per_K2_per_mol_of_atoms": 1.67, "density_g_per_cm3": 6.26, "volume_Å3_per_atom": 30.48, "magnetic_order": "ferromagnetic", "kind_of_order_is_decided_in_this_method": true, "net_moment_μB_per_formula_unit": 3.09, "dimensions_of_bonding": 3, "is_polar": false, "nearest_neighbours_Å": {"La–Zn": 3.22, "La–Ga": 3.24}, "neighbours": {"La1": "2 Ga at 3.24 Å, 2 Zn at 3.26 Å and 9 La at 3.49 to 3.87 Å", "La2": "3 Zn at 3.22 Å, 1 Ga at 3.24 Å and 9 La at 3.45 to 3.87 Å", "Zn": "8 La (6 at 3.22 and 2 at 3.26 Å) [cube]", "Ga": "8 La at 3.24 Å [cube]"}, "shortest_distances_of_other_pairs_Å": {"Zn–Zn": 3.85, "Zn–Ga": 3.87}, "lowest_mixture_of_other_formulas": [{"formula": "La2Zn", "space_group": "I4/mmm", "share_of_atoms": 0.667, "formation_energy_eV_per_atom": -0.242, "structure_is_by_analogy": true}, {"formula": "La5Ga3", "space_group": "P4/ncc", "share_of_atoms": 0.222, "formation_energy_eV_per_atom": -0.557, "structure_is_from": "the Materials Project"}, {"formula": "La3Ga", "space_group": "P2_1/c", "share_of_atoms": 0.111, "formation_energy_eV_per_atom": -0.38, "structure_is_from": "our own calculations"}], "energy_above_that_mixture_meV_per_atom": 20}, "structure": {"cell": {"a": 5.452, "b": 12.256, "c": 16.422}, "sites": [["La", "8h", 0, 0.3577, 0], ["La", "16m", 0, 0.1406, 0.1671], ["Zn", "8i", 0, 0, 0.3326], ["Ga", "4a", 0, 0, 0]], "relaxed_in": "r²SCAN", "before_relaxation": {"source": "a calculated one from the Alexandria database", "space_group": "Fmmm", "cell": {"a": 5.431, "b": 12.262, "c": 16.351}, "sites": [["La", "8h", 0, 0.3548, 0], ["La", "16m", 0, 0.1418, 0.167], ["Zn", "8i", 0, 0, 0.3333], ["Ga", "4a", 0, 0, 0]]}}, "notes_on_the_results": {"notes": ["The relaxed crystal is itself among the listed phases, one from Alexandria."]}, "run_times": {"relaxation_and_ground_state": ["The learned potential PET-MAD, first guess at the structure, which DFT may not use (9 atoms): 11 s on 4 vCPUs (AMD EPYC).", "r²SCAN single point, 6 runs (9 atoms): from 13 s (160 k-points, light settings) to 1.7 min (160 k-points, spin-polarised, light settings) on 4 vCPUs (AMD EPYC), summing to 4.9 min.", "r²SCAN single point, 15 runs (spin-polarised): from 15 s (18 atoms, 80 k-points, light settings) to 46 s (9 atoms, 160 k-points, light settings) on 16 vCPUs (AMD EPYC), summing to 5.7 min.", "r²SCAN relaxation, 2 runs (spin-polarised): 26 s (9 atoms, 160 k-points, 5 steps) and 41 s (18 atoms, 80 k-points, 4 steps) on 16 vCPUs (AMD EPYC).", "r²SCAN single point with band energies (9 atoms, 324 k-points, bands at 147 k-points, spin-polarised): 49 s on 16 vCPUs (AMD EPYC).", "Together these used 2.4 vCPU-hours."]}}